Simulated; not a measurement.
{"formula": "SrMnO3", "space_group": "C222_1", "property": "phonon spectrum", "method": {"name": "harmonic phonons by finite displacements in r²SCAN+U", "program": "Our DFT code for the forces and phonopy 4.13 for the dynamical matrices, with our own scripts for the force constants, their interpolation and the sums", "known_error": "In our tests of r²SCAN, 11 of 136 crystals with a measured structure had an imaginary mode, and in 7 crystals whose lowest mode was at 20i to 73i cm⁻¹, VASP's lay within 9 cm⁻¹ of it. Those tests had phonopy's usual interpolation, and not this one, which hasn't been tested against measurement. It's least sure for the softest sound waves, which it can make too stiff or too soft, above all in layers, chains or molecules."}, "notes": ["The force constants are from frozen waves at 6 distinct wavevectors, on a superlattice that is at least 10 Å across.", "The LO–TO splitting is from Born charges and ε∞ found by perturbation theory in our DFT code with PBEsol+U, on the crystal as relaxed in PBEsol+U, with a U of 3.9 eV on Mn, so the longitudinal modes and the highest frequency are less sure than the rest.", "The zone's boundary is listed only where a wave doubles the cell.", "A negative frequency is an imaginary one.", "Wavevectors q are in the reciprocal axes of the conventional cell. After ≡ comes the shortest equivalent one.", "The remaining notes are on the crystal's structure and ground state.", "In our tests on oxides, the gap in r²SCAN with a U missed measured ones by 0.5 eV on average, and was about as often too wide as too narrow.", "r²SCAN+U can choose the wrong magnetic order, or give one to a crystal that really has none."], "values": {"has_imaginary_modes": null, "highest_frequency_cm-1": 816, "optical_frequencies_at_gamma_cm-1": [-1, 63, 68, 73, 80, 108, 112, 122, 140, 143, 149, 152, 157, 162, 174, 186, 192, 226, 238, 244, 245, 286, 286, 288, 293, 334, 338, 350, 352, 354, 355, 357, 360, 440, 441, 442, 445, 447, 448, 450, 452, 455, 462, 464, 545, 549, 569, 572, 602, 604, 615, 616, 626, 654, 666, 737, 816], "frequencies_at_zone_boundary_cm-1": {"q = (0, 0, 1/2)": [43, 43, 47, 47, 78, 78, 114, 114, 128, 128, 134, 134, 144, 144, 154, 154, 159, 159, 192, 192, 208, 208, 222, 222, 270, 270, 326, 326, 330, 330, 346, 346, 356, 356, 404, 404, 439, 439, 440, 440, 448, 448, 451, 451, 454, 454, 558, 558, 562, 562, 609, 609, 611, 611, 623, 623, 660, 660, 812, 812], "q = (1, 0, 0) ≡ (0, 1, 0)": [58, 65, 92, 102, 104, 110, 121, 122, 124, 125, 133, 137, 161, 178, 180, 194, 207, 211, 216, 217, 237, 251, 259, 264, 267, 280, 288, 314, 316, 323, 326, 354, 355, 371, 382, 391, 413, 425, 428, 440, 441, 443, 455, 470, 481, 481, 483, 504, 545, 575, 581, 603, 605, 617, 623, 636, 686, 715, 749, 784], "q = (1/2, 1/2, 0)": [60, 63, 97, 97, 103, 107, 120, 124, 128, 129, 134, 141, 160, 166, 180, 186, 206, 214, 216, 216, 237, 239, 246, 266, 275, 287, 303, 305, 309, 318, 326, 352, 363, 376, 384, 387, 414, 425, 435, 436, 438, 443, 450, 471, 482, 483, 486, 505, 543, 573, 587, 601, 609, 615, 623, 635, 687, 717, 748, 785], "q = (1/2, 1/2, 1/2)": [61, 61, 99, 99, 109, 109, 121, 121, 133, 133, 140, 140, 157, 157, 162, 162, 196, 196, 233, 233, 249, 249, 266, 266, 274, 274, 316, 316, 320, 320, 338, 338, 343, 343, 385, 385, 434, 434, 440, 440, 445, 445, 464, 464, 477, 477, 484, 484, 559, 559, 600, 600, 609, 609, 627, 627, 704, 704, 764, 764], "q = (1, 0, 1/2) ≡ (0, 1, 1/2)": [63, 63, 100, 100, 112, 112, 123, 123, 126, 126, 134, 134, 157, 157, 172, 172, 199, 199, 234, 234, 259, 259, 260, 260, 279, 279, 303, 303, 320, 320, 341, 341, 346, 346, 384, 384, 432, 432, 442, 442, 447, 447, 462, 462, 475, 475, 484, 484, 562, 562, 596, 596, 610, 610, 628, 628, 704, 704, 764, 764]}, "dispersion_cm-1": {"(ζ, 0, 0)": {"ζ = 0": [-1, 0, 0, 0, 63, 68, 74, 80, 111, 112, 122, 140, 143, 152, 152, 157, 174, 186, 192, 202, 230, 238, 244, 245, 286, 286, 288, 293, 334, 338, 350, 352, 354, 355, 357, 362, 440, 441, 443, 447, 448, 450, 452, 455, 457, 462, 464, 545, 569, 572, 581, 602, 605, 615, 625, 654, 666, 733, 737, 816], "ζ = 1/2*": [58, 63, 94, 102, 103, 115, 115, 124, 133, 137, 141, 152, 163, 170, 180, 182, 203, 203, 212, 215, 229, 242, 249, 256, 265, 290, 298, 312, 320, 323, 334, 349, 360, 374, 387, 389, 412, 425, 437, 438, 441, 447, 448, 473, 479, 481, 481, 499, 559, 560, 587, 598, 605, 613, 624, 640, 688, 716, 750, 780], "ζ = 1": [58, 65, 92, 102, 104, 110, 121, 122, 124, 125, 133, 137, 161, 178, 180, 194, 207, 211, 216, 217, 237, 251, 259, 264, 267, 280, 288, 314, 316, 323, 326, 354, 355, 371, 382, 391, 413, 425, 428, 440, 441, 443, 455, 470, 481, 481, 483, 504, 545, 575, 581, 603, 605, 617, 623, 636, 686, 715, 749, 784]}, "(0, ζ, 0)": {"ζ = 0": [-1, 0, 0, 0, 63, 68, 73, 80, 108, 112, 122, 140, 143, 149, 152, 162, 174, 186, 191, 206, 226, 238, 244, 245, 286, 286, 288, 293, 334, 338, 352, 352, 354, 355, 357, 360, 441, 442, 445, 447, 448, 450, 452, 454, 456, 462, 464, 549, 569, 572, 578, 602, 605, 616, 626, 654, 666, 734, 737, 816], "ζ = 1/2*": [48, 64, 70, 80, 97, 98, 106, 113, 120, 130, 131, 133, 148, 153, 155, 167, 177, 199, 213, 221, 225, 245, 248, 253, 256, 295, 299, 309, 326, 327, 338, 350, 358, 361, 374, 386, 418, 431, 438, 442, 444, 447, 455, 464, 470, 471, 475, 540, 552, 571, 572, 590, 603, 617, 645, 651, 662, 729, 740, 800], "ζ = 1": [58, 65, 92, 102, 104, 110, 121, 122, 124, 125, 133, 137, 161, 178, 180, 194, 207, 211, 216, 217, 237, 251, 259, 264, 267, 280, 288, 314, 316, 323, 326, 354, 355, 371, 382, 391, 413, 425, 428, 440, 441, 443, 455, 470, 481, 481, 483, 504, 545, 575, 581, 603, 605, 617, 623, 636, 686, 715, 749, 784]}, "(0, 0, ζ)": {"ζ = 0": [-1, 0, 0, 0, 63, 73, 80, 86, 108, 116, 122, 141, 143, 149, 152, 157, 162, 180, 186, 192, 226, 238, 245, 246, 286, 286, 288, 293, 334, 340, 350, 352, 354, 355, 360, 419, 440, 441, 442, 445, 448, 448, 452, 452, 455, 462, 545, 549, 569, 572, 602, 604, 605, 615, 616, 626, 654, 666, 794, 816], "ζ = 1/4*": [28, 28, 32, 53, 67, 79, 92, 98, 111, 119, 125, 141, 143, 148, 152, 158, 166, 167, 183, 193, 220, 230, 234, 247, 252, 282, 302, 307, 342, 342, 345, 353, 355, 358, 370, 418, 436, 437, 445, 447, 448, 449, 450, 451, 453, 458, 549, 553, 566, 569, 604, 606, 612, 613, 615, 626, 656, 664, 801, 816], "ζ = 1/2": [43, 43, 47, 47, 78, 78, 114, 114, 128, 128, 134, 134, 144, 144, 154, 154, 159, 159, 192, 192, 208, 208, 222, 222, 270, 270, 326, 326, 330, 330, 346, 346, 356, 356, 404, 404, 439, 439, 440, 440, 448, 448, 451, 451, 454, 454, 558, 558, 562, 562, 609, 609, 611, 611, 623, 623, 660, 660, 812, 812]}}, "density_of_states": {"bin_width_cm-1": 50, "percent_of_modes": [0, 7, 14, 9, 8, 6, 9, 7, 10, 8, 1, 6, 7, 2, 2, 3, 0], "percent_imaginary": "<0.1"}, "mean_frequency_cm-1": null, "zero_point_energy_meV_per_atom": null, "vibrational_entropy_J_per_K_mol_atoms": null, "isochoric_heat_capacity_J_per_K_mol_atoms": null}, "measured": ["Measured on SrMnO3 (Pm-3m): highest zone-centre phonon 508 cm⁻¹ (polycrystal, 95.8% dense, 80 K, Raman)."], "structure": {"cell": {"a": 5.452, "b": 9.434, "c": 9.085}, "sites": [["Sr", "4a", 0.0167, 0, 0], ["Sr", "4b", 0, 0.3359, 0.25], ["Mn", "8c", 0.0156, 0.3329, 0.887], ["O", "4a", 0.5344, 0, 0], ["O", "4b", 0, 0.8193, 0.25], ["O", "8c", 0.2153, 0.2498, 0.4867], ["O", "8c", 0.227, 0.4086, 0.7382]], "relaxed_in": "r²SCAN+U (U = 1.7 eV on Mn)", "starting_structure": "a calculated one from the Materials Project"}, "ground_state": {"method": "r²SCAN+U", "program": "our DFT code", "energy_above_hull_meV_per_atom": 0, "magnetic_order": "antiferromagnetic"}, "notes_on_the_results": {"notes": ["For the interpolation, each force constant, apart from the dipoles' part, which is summed by Ewald's method, is shared among its pair's periodic images, with weights that fall as the seventh power of their distance, and the shares are then adjusted to meet Born and Huang's conditions of rotational invariance and zero stress. That leaves the modes at the superlattice's own wavevectors as they were calculated.", "It isn't settled whether any mode is imaginary. The lowest calculated mode is 1i cm⁻¹ at Γ. That mode's stiffness is within the calculation's noise of zero. It has 60% of its kinetic energy on O, 22% on Sr and 19% on Mn. O moves furthest.", "The optical frequencies at Γ are without the shift of the longitudinal modes, which takes none above the highest.", "The sums over the modes don't count as values, since they need every mode to be real, which is in doubt. The sums over the zone give a mean frequency of 349 cm⁻¹, a zero-point energy of 64.9 meV per atom, and at 298 K an entropy of 20.1 and a heat capacity of 19.3 J/(K·mol of atoms).", "The forces are those of its calculated antiferromagnetic order at 0 K.", "The dispersion's lines are in the reciprocal axes of the conventional cell, and run from Γ up to the wave that doubles the primitive cell. A point with * is interpolated, which is least sure for the lowest branches, and can make a real mode imaginary, or an imaginary one real. At ζ = 0 the longitudinal modes have their shift for that direction."]}, "run_times": {"this_property": ["Our DFT code, r²SCAN+U single point, 142 runs (spin-polarised): from 24 s (20 atoms, 128 k-points) to 2.2 min (40 atoms, 64 k-points) on 16 vCPUs, summing to 3.0 h.", "Our DFT code, PBEsol+U single point (20 atoms, 48 k-points, spin-polarised): 35 s on 4 vCPUs (AMD EPYC).", "Our DFT code, PBEsol+U single point (20 atoms, 180 k-points, spin-polarised): 33 s on 16 vCPUs (AMD EPYC).", "Our DFT code, PBEsol+U relaxation (20 atoms, 48 k-points, spin-polarised, 7 steps): 24 s on 16 vCPUs (AMD EPYC).", "Our DFT code, PBEsol+U single point with band energies, 3 runs (20 atoms, 180 k-points, spin-polarised): from 34 s (bands at 10 k-points) to 51 s (bands at 86 k-points) on 16 vCPUs (AMD EPYC), summing to 2.2 min.", "Our DFT code, PBEsol+U DFPT permittivity and Born charges with their ground state (20 atoms, 75 k-points, 144-point k-mesh for the field's response in a reduced basis, spin-polarised): 3.7 min on 16 vCPUs (AMD EPYC).", "phonopy, phonon spectrum and thermal properties from given force constants (20 atoms): 4 s on 4 vCPUs (AMD EPYC).", "phonopy, phonon spectrum and thermal properties from given force constants (20 atoms): 24 s on 1 vCPU (Intel Xeon).", "phonopy, phonon density of states from given force constants (20 atoms): 7 s on 1 vCPU (Intel Xeon).", "phonopy, phonon dispersion from given force constants (20 atoms): 1 s on 1 vCPU (Intel Xeon).", "Together these used 49 vCPU-hours."]}}